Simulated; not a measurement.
{"series": "H that leaves one passivated site, to end in a nearby bond (at H186, a dangling bond on C, backed by three Si) in a stack of SiO₂ on the polar faces of 4H-SiC (model 3), by the charge", "what_changes": "the charge", "about": "These values are gathered from the members' own records, and the series may have further members that aren't given here. A pair of members is compared in the methods that have both. The methods disagree on it if two put it in opposite orders, each by more than any stated margin, and it's otherwise too close to tell if one is within that margin. Signs are counted likewise. A percentage is null where the mean size is within the margin. Agreement between methods doesn't show that they're right.", "quantities": [{"quantity": "the reverse barrier, in eV", "methods_and_checks": [{"for": ["no added charge"], "about": "Plane-wave PAW DFT, with waves that fade out about a cutoff of 510 eV and end at 561, the one k-point (¼, ¼, ¼) and 0.01 eV of Gaussian smearing. A learned potential proposed each route, and r²SCAN and HSE06 each relaxed its ends and its elastic band, unless a member's note says otherwise. The other hybrids are single points on HSE06's path, and the other functionals on r²SCAN's. Each member has its own lowest route, so the partner atoms can differ, as well as what the series changes. A route has a start and an end. Each is this route's own local minimum, with the reactants or the products side by side, and their lowest form can lie well under it. Against 10 measured activation energies of H₂'s reaction with dangling bonds and of the H's loss, with zero-point terms, HSE06 was 0.35 eV off on average (16% of their size). That missed our marks, but beat predicting no change between like cases. The others' mean misses were: HISS 0.36 eV (17%), r²SCAN 0.39 eV (18%). At the Si and Ge of a channel, its barriers counted from H₂ in the gas were on average 0.33 eV too low (21%), and its energies to free an H atom 0.48 eV too high (18%). Some of the measured barriers count from H₂ dissolved in the oxide, which could move that first error by 0.1 eV (6%) either way. Those are all in Si, SiGe, SiC or SiO₂, and no other material's, passivant's or step's energy was checked."}, {"for": ["+1"], "about": "Plane-wave PAW DFT, with waves that fade out about a cutoff of 510 eV and end at 561, the one k-point (¼, ¼, ¼) and 0.01 eV of Gaussian smearing. A learned potential proposed each route, and r²SCAN and HSE06 each relaxed its ends and its elastic band, unless a member's note says otherwise. The other hybrids are single points on HSE06's path, and the other functionals on r²SCAN's. Each member has its own lowest route, so the partner atoms can differ, as well as what the series changes. A route has a start and an end. Each is this route's own local minimum, with the reactants or the products side by side, and their lowest form can lie well under it. Against 10 measured activation energies of H₂'s reaction with dangling bonds and of the H's loss, with zero-point terms, HSE06 was 0.35 eV off on average (16% of their size). That missed our marks, but beat predicting no change between like cases. The others' mean misses were: HISS 0.36 eV (17%), r²SCAN 0.39 eV (18%). At the Si and Ge of a channel, its barriers counted from H₂ in the gas were on average 0.33 eV too low (21%), and its energies to free an H atom 0.48 eV too high (18%). Some of the measured barriers count from H₂ dissolved in the oxide, which could move that first error by 0.1 eV (6%) either way. Those are all in Si, SiGe, SiC or SiO₂, and no other material's, passivant's or step's energy was checked. For SiO₂ on the polar faces of 4H-SiC (model 3), the HSE06 barrier for holes from 4H-SiC into amorphous SiO₂, at its (0001) face, is 0.30 eV (11%) under the median of 4 laboratories' measurements, which span 1.1 eV. For SiO₂ on the polar faces of 4H-SiC (model 3), the HSE06 barrier for electrons from the valence edge of 4H-SiC into amorphous SiO₂, at its (0001) face, is 1.05 eV (18%) under one laboratory's measurement."}], "members": [{"member": "no added charge", "note": "It breaks C10–H281 and C14–Si28. It forms C14–H281. In HSE06 and r²SCAN H281 ends on C14 alone, and not midway in a bond.", "HSE06": 0.36, "HISS": 0.47, "r²SCAN": 0.34, "RPBE": 0.29}, {"member": "+1", "note": "It breaks C10–H281. It forms C14–H281. In HSE06 and r²SCAN H281 ends on C14 alone, and not midway in a bond.", "HSE06": 0.84, "HISS": 0.97, "r²SCAN": 0.79}], "agreement": {"margin": 0.05, "all methods": {"on_each_member's_sign": {"agree": 2, "disagree": 0}, "on_each_pair's_order": {"agree": 1, "disagree": 0}}, "HISS against HSE06": {"on_each_member's_sign": {"agree": 2, "disagree": 0}, "on_each_pair's_order": {"agree": 1, "disagree": 0}, "mean_difference": 0.12, "mean_absolute_difference_as_percent_of_the_mean_size": 20.0, "mean_absolute_difference_in_changes_between_members_as_percent_of_their_mean_size": 4.2}, "r²SCAN against HSE06": {"on_each_member's_sign": {"agree": 2, "disagree": 0}, "on_each_pair's_order": {"agree": 1, "disagree": 0}, "mean_difference": -0.035, "mean_absolute_difference_as_percent_of_the_mean_size": 5.8, "mean_absolute_difference_in_changes_between_members_as_percent_of_their_mean_size": 6.2}}}, {"quantity": "the top's height over the separated reactants, with the site neutral, any molecule in the gas and any carrier at the band edge of 4H-SiC, in eV", "methods_and_checks": [{"for": ["no added charge"], "about": "Plane-wave PAW DFT, with waves that fade out about a cutoff of 510 eV and end at 561, the one k-point (¼, ¼, ¼) and 0.01 eV of Gaussian smearing. A learned potential proposed each route, and r²SCAN and HSE06 each relaxed its ends and its elastic band, unless a member's note says otherwise. The other hybrids are single points on HSE06's path, and the other functionals on r²SCAN's. Each member has its own lowest route, so the partner atoms can differ, as well as what the series changes. A route has a start and an end. Each is this route's own local minimum, with the reactants or the products side by side, and their lowest form can lie well under it. Against 10 measured activation energies of H₂'s reaction with dangling bonds and of the H's loss, with zero-point terms, HSE06 was 0.35 eV off on average (16% of their size). That missed our marks, but beat predicting no change between like cases. The others' mean misses were: HISS 0.36 eV (17%), r²SCAN 0.39 eV (18%). At the Si and Ge of a channel, its barriers counted from H₂ in the gas were on average 0.33 eV too low (21%), and its energies to free an H atom 0.48 eV too high (18%). Some of the measured barriers count from H₂ dissolved in the oxide, which could move that first error by 0.1 eV (6%) either way. Those are all in Si, SiGe, SiC or SiO₂, and no other material's, passivant's or step's energy was checked."}, {"for": ["+1"], "about": "Plane-wave PAW DFT, with waves that fade out about a cutoff of 510 eV and end at 561, the one k-point (¼, ¼, ¼) and 0.01 eV of Gaussian smearing. A learned potential proposed each route, and r²SCAN and HSE06 each relaxed its ends and its elastic band, unless a member's note says otherwise. The other hybrids are single points on HSE06's path, and the other functionals on r²SCAN's. Each member has its own lowest route, so the partner atoms can differ, as well as what the series changes. A route has a start and an end. Each is this route's own local minimum, with the reactants or the products side by side, and their lowest form can lie well under it. Against 10 measured activation energies of H₂'s reaction with dangling bonds and of the H's loss, with zero-point terms, HSE06 was 0.35 eV off on average (16% of their size). That missed our marks, but beat predicting no change between like cases. The others' mean misses were: HISS 0.36 eV (17%), r²SCAN 0.39 eV (18%). At the Si and Ge of a channel, its barriers counted from H₂ in the gas were on average 0.33 eV too low (21%), and its energies to free an H atom 0.48 eV too high (18%). Some of the measured barriers count from H₂ dissolved in the oxide, which could move that first error by 0.1 eV (6%) either way. Those are all in Si, SiGe, SiC or SiO₂, and no other material's, passivant's or step's energy was checked. For SiO₂ on the polar faces of 4H-SiC (model 3), the HSE06 barrier for holes from 4H-SiC into amorphous SiO₂, at its (0001) face, is 0.30 eV (11%) under the median of 4 laboratories' measurements, which span 1.1 eV. For SiO₂ on the polar faces of 4H-SiC (model 3), the HSE06 barrier for electrons from the valence edge of 4H-SiC into amorphous SiO₂, at its (0001) face, is 1.05 eV (18%) under one laboratory's measurement."}], "members": [{"member": "no added charge", "note": "It breaks C10–H281 and C14–Si28. It forms C14–H281. In HSE06 and r²SCAN H281 ends on C14 alone, and not midway in a bond.", "HSE06": 3.68, "HISS": 3.95, "r²SCAN": 3.58, "RPBE": 3.42}, {"member": "+1", "note": "It breaks C10–H281. It forms C14–H281. In HSE06 and r²SCAN H281 ends on C14 alone, and not midway in a bond.", "HSE06": 3.15, "HISS": 3.1, "r²SCAN": 3.4}], "agreement": {"margin": 0.05, "all methods": {"on_each_member's_sign": {"agree": 2, "disagree": 0}, "on_each_pair's_order": {"agree": 1, "disagree": 0}}, "HISS against HSE06": {"on_each_member's_sign": {"agree": 2, "disagree": 0}, "on_each_pair's_order": {"agree": 1, "disagree": 0}, "mean_difference": 0.11, "mean_absolute_difference_as_percent_of_the_mean_size": 4.7, "mean_absolute_difference_in_changes_between_members_as_percent_of_their_mean_size": 60.4}, "r²SCAN against HSE06": {"on_each_member's_sign": {"agree": 2, "disagree": 0}, "on_each_pair's_order": {"agree": 1, "disagree": 0}, "mean_difference": 0.075, "mean_absolute_difference_as_percent_of_the_mean_size": 5.1, "mean_absolute_difference_in_changes_between_members_as_percent_of_their_mean_size": 66.0}}}]}